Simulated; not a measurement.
{"material": "amorphous SiO₂/largely crystalline HfO₂ with an oxide layer of 75% Ca and 25% Nb", "family": "dipole layers between amorphous silica and largely crystalline hafnia", "design": {"dopant": "Nb", "codopant": "Ca", "share": 75}, "added_cations_1e14_per_cm2": {"Ca": 5.44, "Nb": 1.81}, "method": "Learned potentials made this structure. NEP89 quenched the two films, and PET-MAD relaxed them, and then, with every mass set to 25 u, melted the middle of the stack at 5000 K, held it at 3200 K for 4.5 ps, cooled it to 1400 K in 9 ps and then to 100 K, and relaxed it. r²SCAN at 500 eV (PAW, Γ point, dipole correction) then relaxed it for up to 12 steps, towards 0.12 eV/Å. Atoms tagged 0 stayed where the potentials put them, and those tagged 2 moved as one body. The undoped stacks' and crystalline oxides' values were calculated beforehand in the DFT code, with the same PAW files. A threshold shift is the vacuum step of a blank, which is the same stack with a layer of HfO₂, less this stack's.", "check_against_measurements": "This method missed its check: for six elements, differences between mean shifts were 0.32 V off, where 0.25 was allowed and predicting no change gives 0.44. That supports a large change's direction, and not its size. The other quantities are unchecked. No measured shift was compared for Ca. No measured shift was compared for Nb.", "limits": "There is no silicon channel, gate metal or fixed charge, and the layer was put at the interface by hand. The potentials have no explicit long-range electrostatics. PET-MAD's energies favour large dipoles more than r²SCAN's do, so it probably exaggerates differences between layers. The slab's free faces can set its gap. The melt's height is fixed by an assumed volume for each oxide, which the added thickness mostly repeats.", "note": "This is one small glass. Its step scatters from glass to glass by 0.6 to 1.2 V, depending on the layer, so only the mean of many is a prediction. A state's shares are as the DFT code divides it among the atoms, and another division would give other shares.", "zero_of_the_shifts": "The blank only adds HfO₂ to HfO₂, which should shift nothing, yet its vacuum step lies 0.26 ± 0.05 V from that of the stack with no layer, for an unknown cause. So the zero of these shifts is unsure by about that much, and those from the blank were mostly more negative than the measured ones.", "threshold_shift_of_all_cells_V": {"mean": -0.777, "standard_error": 0.077, "cells": 128, "mean_from_the_stack_with_no_layer": -0.513}, "r2SCAN": {"vacuum_step_hafnia_less_silica_eV": -1.957, "slab_gap_eV": 2.356, "highest_filled_state_shares": {"Si": 0.03, "O": 0.93, "Hf": 0.0, "Ca": 0.04, "Nb": 0.0}, "lowest_empty_state_shares": {"Si": 0.01, "O": 0.34, "Hf": 0.07, "Ca": 0.0, "Nb": 0.58}, "threshold_shift_V": 0.538, "largest_force_left_eV_per_angstrom": 0.116, "dopants": {"Ca": {"effective_coordination_number": 4.69, "oxygen_bond_angstrom": 2.344, "share_of_its_oxygens_on_Si": 0.7, "share_of_its_oxygens_on_Hf": 0.37}, "Nb": {"effective_coordination_number": 5.18, "oxygen_bond_angstrom": 1.955, "share_of_its_oxygens_on_Si": 0.36, "share_of_its_oxygens_on_Hf": 0.64}}, "Si_O_Si_bridges": 41, "oxygens_on_one_Si": 16, "O_O_bonds": 0}, "structure_from_the_learned_potentials": {"cell_angstrom": [10.5, 10.5, 29.0], "elements": "Si O O Si Si Si Si O O Si Si O Si O O O O O O Si O O Si O O O O Si O Si O Si O O O O O O Si O O O Si O Si O Si Si O Si O Si Si O O Si O O O O O O O Si O Si O O O O O O O O O Hf Hf Hf O O O Hf O Hf O Hf O Hf Hf Hf O O O Hf O O Hf Hf O O Hf Hf O O O Hf O O Hf O O Hf O O O O O Hf Hf O O Hf O O Hf O O Hf Hf O O O O O O O O O O O Hf O O O O Ca Nb O Ca Ca O O O O O O Ca O Nb Ca O Ca O", "tags": "0001100000110101011101100110010111110111010011111000110111100100101010101212122222122221221121121121212111221112112121221122122221112112112111221111111111111111111", "positions_angstrom": [[0.76, 0.581, 5.98], [4.452, 4.374, 8.146], [8.65, 3.185, 6.869], [3.072, 1.171, 13.997], [9.586, 7.474, 12.08], [4.683, 7.5, 6.679], [5.706, 1.906, 6.072], [0.191, 9.733, 6.686], [2.17, 0.05, 5.327], [8.631, 1.666, 6.28], [6.481, 7.56, 10.762], [4.805, 7.69, 10.417], [9.533, 9.768, 7.829], [4.256, 6.002, 12.942], [4.379, 6.017, 6.066], [10.277, 6.057, 11.837], [1.183, 1.844, 6.905], [1.223, 2.661, 11.204], [8.245, 7.526, 11.213], [6.897, 2.611, 12.533], [5.341, 3.475, 5.807], [5.816, 10.363, 9.493], [3.356, 6.338, 14.254], [3.704, 10.429, 7.582], [3.813, 7.754, 8.035], [6.217, 1.216, 11.934], [1.631, 0.272, 10.863], [9.352, 4.511, 7.472], [2.787, 3.875, 6.169], [7.947, 6.891, 14.719], [4.206, 8.718, 5.689], [5.775, 5.486, 12.81], [10.424, 9.71, 9.221], [1.89, 0.146, 14.532], [5.872, 3.883, 12.821], [8.255, 0.384, 10.493], [7.197, 1.58, 5.529], [6.446, 9.09, 11.615], [3.315, 4.24, 9.328], [3.165, 7.932, 14.355], [8.646, 0.603, 7.522], [3.493, 3.523, 10.748], [1.56, 3.396, 7.116], [2.054, 3.38, 8.661], [3.458, 7.405, 9.584], [9.078, 7.639, 13.713], [0.988, 9.38, 10.441], [2.601, 1.763, 10.948], [0.12, 8.752, 11.785], [7.62, 7.162, 7.828], [9.89, 1.242, 5.286], [4.726, 0.668, 8.612], [6.76, 0.066, 10.83], [2.848, 2.553, 14.829], [8.622, 8.436, 7.825], [8.07, 1.389, 15.164], [7.016, 6.944, 9.288], [3.677, 1.287, 9.719], [8.428, 10.451, 14.588], [9.582, 4.357, 9.069], [0.354, 4.46, 6.837], [8.129, 3.146, 11.666], [4.675, 0.869, 5.352], [4.265, 4.461, 6.521], [9.359, 2.302, 15.577], [3.661, 10.243, 5.957], [2.932, 5.82, 9.731], [8.454, 5.859, 7.244], [2.133, 8.269, 10.044], [5.608, 1.663, 7.689], [2.032, 5.404, 14.038], [6.298, 7.531, 6.941], [2.426, 8.64, 19.641], [6.629, 1.526, 23.711], [10.344, 10.127, 18.029], [5.191, 1.524, 22.186], [6.302, 5.022, 18.498], [10.447, 5.02, 22.181], [6.304, 10.273, 21.899], [9.074, 5.019, 23.65], [3.778, 6.78, 21.706], [10.441, 1.524, 22.183], [2.305, 6.698, 18.025], [5.189, 8.526, 22.191], [3.776, 10.278, 21.703], [7.777, 10.273, 23.284], [9.036, 3.264, 21.698], [1.08, 5.112, 18.475], [7.779, 6.772, 23.284], [7.78, 3.269, 23.282], [1.319, 8.595, 16.118], [7.544, 6.529, 17.935], [3.818, 8.53, 23.663], [9.299, 4.078, 16.401], [5.088, 6.69, 18.103], [9.03, 6.774, 21.699], [3.772, 10.232, 19.509], [9.111, 10.243, 19.579], [1.377, 8.525, 23.711], [10.175, 5.05, 20.045], [2.527, 6.774, 23.288], [8.92, 3.295, 19.615], [6.312, 3.273, 21.89], [0.679, 4.805, 16.325], [8.564, 5.577, 15.389], [3.608, 3.23, 19.556], [1.063, 3.272, 21.89], [6.635, 5.02, 23.711], [6.339, 8.205, 17.55], [7.748, 1.439, 19.286], [10.262, 6.78, 18.142], [2.528, 3.272, 23.285], [7.763, 3.668, 17.76], [2.47, 4.967, 19.918], [1.056, 6.774, 21.898], [4.916, 8.504, 20.04], [1.054, 10.275, 21.897], [8.816, 6.842, 19.537], [2.524, 10.275, 23.287], [9.07, 8.524, 23.654], [5.08, 1.562, 19.996], [3.643, 6.84, 19.584], [3.82, 1.525, 23.66], [3.785, 3.271, 21.702], [2.524, 4.237, 15.741], [6.304, 6.775, 21.9], [1.383, 5.022, 23.711], [10.441, 8.525, 22.183], [5.196, 5.022, 22.187], [10.124, 1.555, 20.055], [4.288, 0.253, 14.65], [10.145, 8.493, 20.064], [9.026, 10.275, 21.697], [2.501, 3.603, 17.742], [2.611, 1.476, 19.561], [6.63, 8.523, 23.714], [2.796, 10.114, 17.535], [5.187, 3.196, 18.054], [1.377, 1.528, 23.712], [3.971, 5.592, 15.584], [1.055, 8.434, 18.124], [6.652, 6.367, 13.879], [3.823, 5.023, 23.656], [9.07, 1.519, 23.656], [7.668, 5.005, 19.953], [1.695, 4.798, 11.807], [6.235, 1.548, 18.182], [7.353, 8.039, 15.721], [1.113, 1.488, 17.968], [9.717, 2.057, 10.31], [7.199, 2.215, 14.094], [5.497, 10.333, 18.175], [7.066, 1.233, 16.485], [6.336, 6.011, 11.409], [10.278, 3.4, 18.142], [4.813, 8.752, 16.246], [8.439, 5.195, 10.688], [7.762, 8.794, 18.997], [3.118, 9.372, 15.715], [10.461, 9.466, 14.4], [4.961, 4.99, 20.032], [6.238, 9.629, 14.043], [3.276, 1.444, 12.446]]}, "structure_after_r2SCAN": {"cell_angstrom": [10.5, 10.5, 29.0], "elements": "Si O O Si Si Si Si O O Si Si O Si O O O O O O Si O O Si O O O O Si O Si O Si O O O O O O Si O O O Si O Si O Si Si O Si O Si Si O O Si O O O O O O O Si O Si O O O O O O O O O Hf Hf Hf O O O Hf O Hf O Hf O Hf Hf Hf O O O Hf O O Hf Hf O O Hf Hf O O O Hf O O Hf O O Hf O O O O O Hf Hf O O Hf O O Hf O O Hf Hf O O O O O O O O O O O Hf O O O O Ca Nb O Ca Ca O O O O O O Ca O Nb Ca O Ca O", "tags": "0001100000110101011101100110010111110111010011111000110111100100101010101212122222122221221121121121212111221112112121221122122221112112112111221111111111111111111", "positions_angstrom": [[0.76, 0.581, 5.98], [4.452, 4.374, 8.146], [8.65, 3.185, 6.869], [3.202, 1.093, 13.909], [9.626, 7.44, 12.0], [4.683, 7.5, 6.679], [5.706, 1.906, 6.072], [0.191, 9.733, 6.686], [2.17, 0.05, 5.327], [8.631, 1.666, 6.28], [6.493, 7.518, 10.738], [4.814, 7.638, 10.421], [9.533, 9.768, 7.829], [4.356, 5.937, 12.795], [4.379, 6.017, 6.066], [10.3, 6.02, 11.755], [1.183, 1.844, 6.905], [1.227, 2.614, 11.185], [8.272, 7.513, 11.172], [6.993, 2.557, 12.483], [5.341, 3.475, 5.807], [5.806, 10.352, 9.496], [3.471, 6.29, 14.093], [3.704, 10.429, 7.582], [3.813, 7.754, 8.035], [6.298, 1.148, 11.951], [1.68, 0.242, 10.843], [9.352, 4.511, 7.472], [2.787, 3.875, 6.169], [8.059, 6.807, 14.629], [4.206, 8.718, 5.689], [5.866, 5.405, 12.747], [10.447, 9.715, 9.207], [2.024, 0.07, 14.435], [5.947, 3.802, 12.778], [8.279, 0.322, 10.448], [7.197, 1.58, 5.529], [6.47, 9.044, 11.581], [3.319, 4.233, 9.316], [3.297, 7.884, 14.169], [8.646, 0.603, 7.522], [3.498, 3.517, 10.734], [1.56, 3.396, 7.116], [2.054, 3.38, 8.661], [3.471, 7.381, 9.573], [9.166, 7.572, 13.635], [1.024, 9.369, 10.404], [2.62, 1.753, 10.914], [0.164, 8.717, 11.738], [7.62, 7.162, 7.828], [9.89, 1.242, 5.286], [4.726, 0.668, 8.612], [6.786, 0.017, 10.803], [3.008, 2.441, 14.793], [8.622, 8.436, 7.825], [8.311, 1.321, 15.003], [7.013, 6.927, 9.27], [3.685, 1.307, 9.687], [8.609, 10.394, 14.378], [9.582, 4.357, 9.069], [0.354, 4.46, 6.837], [8.191, 3.089, 11.577], [4.675, 0.869, 5.352], [4.265, 4.461, 6.521], [9.63, 2.202, 15.4], [3.661, 10.243, 5.957], [2.926, 5.808, 9.718], [8.454, 5.859, 7.244], [2.156, 8.249, 10.028], [5.608, 1.663, 7.689], [2.154, 5.348, 13.894], [6.298, 7.531, 6.941], [2.704, 8.576, 19.509], [6.927, 1.479, 23.502], [10.578, 10.099, 17.818], [5.489, 1.478, 21.977], [6.581, 4.972, 18.318], [10.744, 4.974, 21.972], [6.601, 10.227, 21.69], [9.372, 4.972, 23.441], [4.075, 6.734, 21.497], [10.739, 1.478, 21.974], [2.537, 6.673, 17.857], [5.487, 8.48, 21.982], [4.073, 10.231, 21.494], [8.074, 10.227, 23.075], [9.334, 3.218, 21.489], [1.324, 5.081, 18.288], [8.077, 6.726, 23.075], [8.078, 3.223, 23.073], [1.502, 8.501, 15.96], [7.76, 6.52, 17.8], [4.116, 8.483, 23.454], [9.534, 3.986, 16.208], [5.303, 6.59, 17.901], [9.327, 6.728, 21.49], [4.013, 10.179, 19.313], [9.369, 10.21, 19.374], [1.675, 8.478, 23.502], [10.455, 4.997, 19.85], [2.824, 6.728, 23.079], [9.196, 3.242, 19.419], [6.61, 3.226, 21.681], [0.883, 4.769, 16.152], [8.711, 5.495, 15.274], [3.875, 3.193, 19.352], [1.361, 3.226, 21.682], [6.933, 4.974, 23.502], [6.506, 8.167, 17.443], [8.002, 1.401, 19.129], [10.497, 6.739, 17.955], [2.826, 3.226, 23.076], [8.021, 3.6, 17.58], [2.737, 4.927, 19.73], [1.354, 6.728, 21.689], [5.222, 8.448, 19.794], [1.352, 10.229, 21.688], [9.071, 6.819, 19.339], [2.822, 10.229, 23.078], [9.368, 8.478, 23.445], [5.356, 1.521, 19.809], [3.894, 6.779, 19.386], [4.117, 1.478, 23.451], [4.082, 3.224, 21.493], [2.711, 4.185, 15.574], [6.602, 6.729, 21.691], [1.681, 4.975, 23.502], [10.738, 8.479, 21.974], [5.493, 4.975, 21.978], [10.408, 1.513, 19.849], [4.432, 0.172, 14.516], [10.432, 8.466, 19.854], [9.324, 10.229, 21.488], [2.754, 3.583, 17.567], [2.891, 1.435, 19.338], [6.928, 8.477, 23.505], [2.959, 10.004, 17.402], [5.451, 3.138, 17.857], [1.675, 1.481, 23.503], [4.126, 5.557, 15.407], [1.306, 8.41, 17.979], [6.748, 6.27, 13.823], [4.121, 4.977, 23.447], [9.367, 1.473, 23.448], [7.948, 4.954, 19.768], [1.673, 4.76, 11.704], [6.497, 1.508, 18.012], [7.494, 7.979, 15.614], [1.387, 1.442, 17.722], [9.745, 2.001, 10.239], [7.405, 2.223, 14.031], [5.708, 10.307, 17.975], [7.36, 1.134, 16.353], [6.402, 5.951, 11.352], [10.535, 3.346, 17.943], [4.976, 8.673, 16.11], [8.451, 5.16, 10.657], [8.02, 8.776, 18.826], [3.282, 9.276, 15.554], [10.622, 9.366, 14.248], [5.242, 4.926, 19.842], [6.4, 9.574, 13.947], [3.353, 1.422, 12.373]]}, "run_times": ["melt and quench of 2 cells with the learned potential PET-MAD, 64 runs (163 atoms): 3,437 to 7,328 s each on 4 vCPUs (AMD EPYC).", "r²SCAN relaxation, 128 runs (163 atoms): 124 to 927 s each on 16 vCPUs (AMD EPYC, Intel Xeon).", "HSE06 single point, 4 runs (163 atoms): 582 to 1,084 s each on 16 vCPUs (AMD EPYC, Intel Xeon)."]}